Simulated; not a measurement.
{"formula": "Ba2YSbO6", "space_group": "Fm-3m", "property": "point defect", "of": {"defect": "Ba on Y's site"}, "method": {"name": "HSE06 supercell at one k-point, with the atoms held where r²SCAN left them after a search in PBEsol, and corrected for its size", "program": "VASP 6.6.1, with our DFT code for the band gap and the permittivities, and pydefect 0.10.1 for the correction", "known_error": "This sort of defect wasn't checked systematically, but donors' levels deeper than 0.1 eV were 0.3 eV from measured ones on average, and anion vacancies' 0.5 eV."}, "notes": ["VASP then ran HSE06 on four of the defect's structures and on the perfect cell, with the atoms held. Those are the states that were stable in r²SCAN or might become so, and the hybrid hasn't tested any other charge. The valence-band top is the perfect cell's highest level, moved by r²SCAN's step from its k-point to the true top, and the gap of 5.7 eV is HSE06's by our DFT code. These values leave out spin–orbit coupling, which hardly changes the ground state's gap.", "This Ba has no valence electron left to give once the defect's charge is −1, so at +1 the further holes are on the host's atoms, some of which may have formed a new bond. Only the nearest neighbours are listed, so longer bonds may be left out.", "The remaining notes are on the crystal's structure and ground state.", "The gap in r²SCAN is typically 20 to 30% too narrow, by our tests."], "caution": "Some of these results are doubtful; see the notes after them.", "values": {"host_band_gap_eV": 5.72, "stable_charges": null, "transition_levels": [{"charges": "+1/-1", "above_valence_band_eV": null, "below_conduction_band_eV": null}]}, "structure": {"cell": {"a": 8.434}, "sites": [["Ba", "8c", 0.25, 0.25, 0.25], ["Y", "4a", 0, 0, 0], ["Sb", "4b", 0.5, 0.5, 0.5], ["O", "24e", 0.2639, 0, 0]], "relaxed_in": "r²SCAN", "starting_structure": "a calculated one from the Materials Project"}, "ground_state": {"method": "r²SCAN", "program": "our DFT code", "energy_above_hull_meV_per_atom": 0, "magnetic_order": "none"}, "notes_on_the_results": {"notes": ["Charges from +3 to −1 were calculated, in a supercell of 60 atoms whose images lie 10.3 Å apart. There, at one mean-value k-point, away from Γ, VASP relaxed 13 defect structures with PBEsol, and then, with r²SCAN, the best at each charge that the defect held. A relaxation stops, often at its first step in the second functional, once it is predicted to gain under 4 meV more in the first or 8 meV in the second, and that gain is counted. One that runs out of steps may have up to 50 meV left. The size correction (after Kumagai and Oba) uses a static permittivity of 22.", "As the Fermi level rises through the gap, the defect's charge seems to go from +1 to −1. (+1/−1) isn't settled: at a charge of 0, not every starting structure settled in the search for a distortion that traps its hole. Whatever that state's energy, the charges +1 and −1 cross 0.53 eV above the valence-band top and 5.20 eV below the conduction-band bottom, so the acceptor level is at least that deep. The charge of +1 may not be stable at all, since the state at a charge of 0 may lie lower.", "Counting from the valence-band top, the study from r²SCAN's energies, in the same gap, has (+1/−1) unsettled at 0.48 eV.", "At a charge of −1, it has 6 O at 2.40 Å, where Y had 6 O at 2.23 Å. At a charge of +1, it has 6 O at 2.36 to 2.65 Å, where Y had 6 O at 2.23 Å, and lies 0.4 Å off the site, and one O atom has moved 2.1 Å off its site.", "At a charge of +2, HSE06 leaves a force of 2.8 eV/Å, net of any in the perfect cell, on an atom of a localised state that misses being stable by 0.01 eV, so that state might gain up to some tenths of an eV by relaxing.", "Not every starting structure settled in the search for a distortion that traps a hole at a charge of −1, so a lower state at a charge of 0 may have been missed.", "These further numbers aren't settled. By HSE06's own states, at +2, +1, 0 and −1, (0/−1) lies 2.14 eV inside the valence band.", "HSE06 often makes so wide a gap too narrow, by a few tenths of an eV or, in the widest, by over 2 eV, so levels may lie further from one edge or both than is given, and one just inside the true gap may be missed."]}, "run_times": {"this_property": ["Our DFT code, HSE06 single point with band energies (10 atoms, 4×4×4 k-mesh, bands at 1 k-point): 16 s on 16 vCPUs (AMD EPYC).", "Our DFT code, r²SCAN single point with band energies (10 atoms, 5×5×5 k-mesh, bands at 4 k-points): 8 s on 4 vCPUs (Intel Xeon).", "Our DFT code, r²SCAN DFPT Γ-point phonons, permittivity and Born charges with their ground state (10 atoms, 4×4×4 k-mesh, further k-points of its own for the field's response): 40 s on 4 vCPUs (AMD EPYC).", "pydefect, finite-size charge corrections, 19 runs: 2 to 3 s each on 4 vCPUs, summing to 42 s.", "Its runs, timed or not, include those on the perfect crystal, and the semilocal search for the defect's structures."]}}